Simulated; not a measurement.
{"formula": "Sr2FeReO6", "space_group": "C2/m", "property": "magnetic moments under pressure", "method": {"name": "r²SCAN+U (U = 2.5 eV on Fe), from cells of slightly less and more volume with the shape and atoms relaxed, at 0 K", "program": "dft", "known_error": "In our tests of r²SCAN on three strongly magnetic metals, the net moment's fall with pressure was within 12% of the measured one in two of them, but three times too small in YFe₂, and in 29 crystals whose d ln m/d ln V was 1 or more, another meta-GGA found no magnetic order in half, and typically differed by a factor of two in the rest."}, "notes": ["The values leave out spin–orbit coupling.", "The remaining notes are on the crystal's structure and ground state.", "The magnetic orders were compared without spin–orbit coupling, which is strong on Re, and can change which is lowest.", "r²SCAN+U can choose the wrong magnetic order, or give one to a crystal that really has none.", "With a U, an order of the d orbitals can distort a crystal far more than it really does."], "caution": "Some of these results are doubtful; see the notes after them.", "values": {"log_moment_slope_with_log_volume": -0.36, "hydrostatic_bulk_modulus_GPa": 143}, "structure": {"cell": {"a": 7.812, "b": 8.083, "c": 5.539, "beta": 134.62}, "sites": [["Sr", "4g", 0, 0.2487, 0], ["Fe", "2c", 0, 0, 0.5], ["Re", "2d", 0, 0.5, 0.5], ["O", "4h", 0, 0.2622, 0.5], ["O", "4i", 0.2148, 0, 0.4181], ["O", "4i", 0.3042, 0, 0.026]], "relaxed_in": "r²SCAN+U (U = 2.5 eV on Fe)", "starting_structure": "a calculated one from the Materials Project"}, "ground_state": {"method": "r²SCAN+U", "program": "dft", "energy_above_hull_meV_per_atom": 0, "magnetic_order": "ferrimagnetic"}, "notes_on_the_results": {"notes": ["With 2% less and more volume (steps of 0.02 in ln V), and the shape and atoms relaxed, in the same magnetic order, the pressure changes by +2.98 and −2.74 GPa, which is a bulk modulus of 143 GPa. Each 1% of volume changes a by 0.28%, b by 0.33% and c by 0.32%, and the angles too.", "The integral of the spin density's size, which is 0.49 μB per atom, changes by +0.91% when squeezed and by −0.53% when stretched, so d ln m/d ln V is −0.36. The net moment doesn't change.", "Its elastic constants didn't settle whether the structure is mechanically stable, and these results are for it with its symmetry kept.", "The remaining notes are on the crystal's structure and ground state.", "The crystal's relaxation began in space group I4/m with 10 atoms in the primitive cell, and didn't keep that symmetry.", "The crystal comes out as a metal with its U, which suits insulators: a U favours moments, and an order of charges or orbitals that would open a gap can be missed."]}, "run_times": {"this_property": ["r²SCAN+U relaxation in a fixed cell, 9 runs (10 atoms, 9×9×9 k-mesh, spin-polarised): from 44 s (2 steps) to 97 s (5 steps) on 16 vCPUs (AMD EPYC), summing to 10 min."]}}